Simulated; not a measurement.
{"material": "amorphous P₀.₇Hf₀.₃O₂.₃₅ on 4H-SiC", "family": "amorphous insulators on GaN and silicon carbide", "design": {"channel": "4H-SiC", "host": "P", "guest": "Hf", "share": 0.3, "nitrogen": 0}, "what": "band alignment of amorphous P₀.₇Hf₀.₃O₂.₃₅ on 4H-SiC(0001)", "method": "The line-up is the mean of 10 stacks in r²SCAN, and the insulator's edges are the median of 6 vibrating cells in dielectric-dependent PBE0. All were quenched with the learned potential PET-MAD. The channel's edges are HSE06's, with spin–orbit coupling. The code is our DFT code, but for the channel's lattice and spin–orbit shift and the permittivity, which are VASP's. The interfaces are abrupt, with no interlayer. A stack has a gap if r²SCAN gives it over 0.3 eV at its one k-point. The others are averaged in, and the barriers are unsound if they are the majority. The optical permittivity is from r²SCAN in VASP.", "check_against_measurements": {"summary": "Barriers for holes were compared with 18 photoemission values from three groups, mostly of simple oxides on GaN. A change of insulator within one group's values was 0.63 eV off, against 1.03 eV for predicting no change, but among the metal oxides alone it was hardly better than predicting no change. Barriers for electrons failed the same check (1.6 eV off, no better than no change), and oxynitrides, the interface's own dipole and the other properties are unchecked.", "properties": {"barrier for holes": {"bar": "missed, with an error in a change of 0.63 eV, where 0.5 was allowed and predicting no change gives 1.03", "least_change_taken_as_resolved": "0.65 eV"}}, "failed": {"barrier for electrons": "an error in a change of 1.63 eV, against a bar of 0.50 and 1.60 for predicting no change"}}, "known_limit": "Against 12 measured cases on GaN and SiC, ten of this method's conduction edges were within about 0.8 eV, as often high as low. MgO's was about 3 eV too low, and that of an oxide of Al and Ti 1.5 eV too high. So a change in the barrier for electrons between insulators was no better than predicting none.", "caveats": ["By our own rule, a cell is partly crystallised if its cations' strongest Bragg peak is over half a perfect crystal's. Glassy ones have 0.15 to 0.4 of it, and some lie between.", "The hybrid's gaps of these glasses can miss those of real films by about 2 eV either way. Silica's is 9.9 eV against a measured 8.9 (Afanas'ev and Stesmans, 2000), and MgO's barriers on GaN are 2.3 eV for holes and 0.1 for electrons, against a measured 1.2 and 2.8 (Supardan and colleagues, 2019)."], "percent_of_stacks_with_a_gap": 100.0, "channel_gap_ev": 3.137, "values": {"electron_barrier_ev": 3.661, "hole_barrier_ev": 2.11, "insulator_gap_ev": 8.908, "density_g_cm3": 3.306, "optical_permittivity": 2.277}, "standard_errors_of_sampling": {"electron_barrier_ev": 0.249, "hole_barrier_ev": 0.251, "insulator_gap_ev": 0.215, "density_g_cm3": 0.101, "optical_permittivity": 0.048}, "partly_crystallised_but_counted_with_the_rest": {"stacks": "0 of 10", "cells_of_the_glass": "0 of 6"}, "definitions": "The barrier for holes is the channel's valence edge less the insulator's, and that for electrons is the insulator's conduction edge less the channel's. By our own rule, the glass's valence edge passes over one filled level for every 20 anions, which in oxides usually puts it 0.2 to 0.7 eV under the highest, and with nitrogen can put it further. Its conduction edge passes over up to as many empty levels that are spread over fewer than ten atoms.", "run_times": ["r²SCAN and HSE06 on the channel's crystal in our DFT code (8 atoms): 8 s on 16 vCPUs (Intel Xeon).", "melt, quench and vibrations of the glass with PET-MAD, 6 runs (107 atoms): 994 to 3,502 s each on 4 vCPUs (AMD EPYC, Intel Xeon).", "r²SCAN relaxation of the glass in our DFT code, 6 runs (107 atoms): 301 to 985 s each on 16 vCPUs (AMD EPYC, Intel Xeon).", "levels of the glass in our DFT code, once with HSE06 and twice with dielectric-dependent PBE0, 6 runs (107 atoms): 343 to 1,251 s each on 16 vCPUs (AMD EPYC, Intel Xeon).", "melt and quench of the insulator on the channel with PET-MAD, 10 runs (277 atoms): 511 to 1,901 s each on 16 vCPUs (AMD EPYC, Intel Xeon).", "r²SCAN relaxation of the stack in our DFT code, 10 runs (373 atoms): 292 to 598 s each on 16 vCPUs (Intel Xeon)."]}